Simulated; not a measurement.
{"formula": "YCr2Si2", "space_group": "I4/mmm", "property": "surface energy and work function", "of": {"face": "(1 0 3)", "termination": "Cr, with Si at 0.22 Å beneath it as cut"}, "method": {"name": "r²SCAN on a slab", "program": "dft", "known_error": "In our r²SCAN tests on four faces of Fe and Ni, work functions were 0.25 to 1.0 eV too low, and Fe's mean surface energy matched measurement; other magnets' are untested."}, "notes": ["The slab was started in the crystal's magnetic order, and no other was tried at the face.", "The surface stress is rough: in our test on one face of a metal, it went from 0.8 to 1.9 N/m with the mesh and the thickness.", "The moments are sizes, for each element's outermost atoms, however deep those lie. Each is within a sphere whose radius is about 0.4 of its atom's shortest bond, so a change in that bond at the face changes the value by that alone.", "The slab is bare and stoichiometric. A learned potential (PET-OMat) chose its cut and starting positions, from which r²SCAN relaxed it. A reconstruction may have been missed, and no other thickness was tried.", "The remaining notes are on the crystal's structure and ground state.", "r²SCAN can give a metal moments that are too large, or that the real one lacks, and can choose the wrong order.", "r²SCAN's large moments on Cr made several metals' volumes over 5% too large in our tests."], "structure": {"cell": {"a": 3.981, "c": 10.702}, "sites": [["Y", "2a", 0, 0, 0], ["Cr", "4d", 0, 0.5, 0.25], ["Si", "4e", 0, 0, 0.3886]], "relaxed_in": "r²SCAN", "starting_structure": "a calculated one from the Materials Project", "slab": {"atoms": 20, "thickness_A": 10.6, "surface_cell": {"a": 3.98, "b": 8.26, "gamma": 103.9}}}, "values": {"surface_energy_J_per_m2": 1.62, "work_function_eV": 3.94, "tensile_surface_stress_averaged_over_directions_N_per_m": 0.6, "outer_atoms_move_out_from_slab_middle_A": {"Cr": -0.11}, "moment_within_spheres_of_topmost_atoms_μB": {"Cr": 3.39}, "their_moment_within_spheres_in_the_crystal_μB": {"Cr": 2.89}}, "ground_state": {"method": "r²SCAN", "program": "dft", "energy_above_hull_meV_per_atom": 0, "magnetic_order": "antiferromagnetic"}, "notes_on_the_results": {"notes": ["The cut breaks 18.8 Y–Cr (3.33 Å), 12.5 Y–Si (3.06 Å), 6.3 Cr–Cr (2.82 Å), 6.3 Cr–Si (2.48 Å) and 3.1 Si–Si (2.39 Å) bonds per nm², for the two new faces together."]}, "run_times": {"this_property": ["The learned potential PET-OMat, first guess at the structure, which DFT may not use (5 atoms): 9 s on 4 vCPUs (Intel Xeon).", "The learned potential PET-OMat, screening and relaxations of candidate slabs, 3 runs (at most 96 atoms): from 59 s (1 face) to 2.4 min (12 faces) on 16 vCPUs (AMD EPYC), summing to 4.4 min.", "r²SCAN relaxation in a fixed cell, 5 runs (spin-polarised, cell with vacuum): from 26 s (10 atoms, 100 k-points, 4 steps) to 1.9 min (30 atoms, 40 k-points, 5 steps) on 16 vCPUs (AMD EPYC), summing to 5.7 min.", "r²SCAN single point, 9 runs (spin-polarised): from 26 s (10 atoms, 196 k-points, cell with vacuum) to 2.0 min (30 atoms, 70 k-points, cell with vacuum) on 16 vCPUs (AMD EPYC), summing to 9.1 min.", "r²SCAN single point (5 atoms, 2,450 k-points, spin-polarised): 2.4 min on 4 vCPUs (AMD EPYC).", "Together these used 5.3 vCPU-hours.", "These runs were for 5 cuts of its faces together."]}}